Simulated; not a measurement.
{"material": "Aea2 Si₂CN₄(100) on Fm-3m Pt(111)", "what": "A dielectric film's permittivity, and the inverse capacitance of its ideal interface, calculated in r²SCAN+rVV10", "check_against_measurements": "The interface capacitance from this method failed its check against measurements, so it is only an ideal, abrupt interface's and shouldn't be taken for a real device's. On six measured capacitors it did worse than guessing, being about 60 m²/F too low for two of amorphous Al₂O₃, for which sapphire stood in, and from 7 too low to 9 too high for the others. The permittivities were far better than guessing, but also missed the bars that were set beforehand: the static one through a few crystals with soft modes, and the electronic one narrowly.", "cell": {"method": "Both lattices are from r²SCAN+rVV10 in VASP, and the electrode is strained to fit the film. This is the pair's smallest fit, whose faces needn't be those that would grow. The learned potential PET-MAD, with D3's dispersion, relaxed 32 placings and chose the endings and how the two lie. r²SCAN+rVV10 in our DFT code then relaxed the stack to 0.01 eV/Å, within any symmetry that it nearly had, and with the electrode's last 3 Å held where that potential left it. The DFT runs have no spin. It wasn't searched for unstable modes, and nothing tests whether the two would react.", "film": {"bulk_lattice_lengths_A": [5.447, 13.937, 4.835], "atoms": 63, "thickness_between_outer_atoms_A": 22.7, "plane_at_the_interface_before_relaxing": "1 Si and 1 N"}, "electrode": {"bulk_lattice_lengths_A": [3.935, 3.935, 3.935], "atoms": 25, "thickness_between_outer_atoms_A": 9.1, "plane_at_the_interface_before_relaxing": "5 Pt", "strain_in_the_plane": "+0.3% and +0.2%"}, "shortest_distance_across": "2.03 Å, from the electrode's Pt to the film's N"}, "definitions": "The permittivity is along the film's normal. For a film of thickness t, 1/C per area is t/(ε ε₀) plus this one interface's inverse capacitance, and a capacitor's other interface adds its own. t counts from where the film would begin if all its atoms had the density of its middle, and each Å by which that plane is moved into the film adds 11.29/ε m²/F. A negative value only means that the film acts thinner than t. The added oxide thickness is the same quantity in Å of SiO₂. The electrode's imperfect screening is included. A small part of that, the Fermi level's rise within its bands, was worked out from its levels outside the program. Here t counts from 1.07 Å above the electrode's highest atom. Our DFT code's own output counts t from the input's dielectric_boundary, midway between the two sides, and lacks that small part, so it prints another value.", "with_relaxed_ions": {"method": "r²SCAN+rVV10, on 6×4 k-points with 0.15 eV of Gaussian smearing. A charged sheet over the film draws in 3×10¹² electrons per cm², and the values come from a straight line through the potential's change in the film. The ions relax in its field, at 0 K, with the film free along its normal and in shear but clamped in its plane. Constant forces cancel those that the first relaxation left.", "program": "Our DFT code (PAW, 500 eV)", "known_error": "The permittivity was a median of 4% from measurements at room temperature, on 39 crystals, but four of the five measured above 30 came out 18 to 110% too high. The inverse capacitance failed its check, and in trials on about 40 stacks a thicker film, a tighter relaxation or an electrode's finer k-mesh moved it by up to 0.8 m²/F, but for one that then fell into another structure.", "errors_from_the_lines_bend_and_any_leak_alone": {"permittivity": 0.01, "inverse_capacitance_m2_per_F": 0.06}, "static_permittivity": 5.12, "inverse_interface_capacitance_m2_per_F": -2.0, "added_oxide_thickness_A": -0.7}, "with_frozen_ions": {"method": "r²SCAN+rVV10, on 6×4 k-points with 0.15 eV of Gaussian smearing. A charged sheet over the film draws in 3×10¹² electrons per cm², and the values come from a straight line through the potential's change in the film. The ions are frozen.", "program": "Our DFT code (PAW, 500 eV)", "known_error": "The permittivity was 5% too high on average, against 36 measured crystals. This inverse capacitance wasn't compared with measurements. A k-mesh twice as fine moved it by up to 0.3 m²/F on ten electrodes. VASP repeated it within 0.5 on five of the six stacks that had a value in both codes.", "errors_from_the_lines_bend_and_any_leak_alone": {"permittivity": 0.006, "inverse_capacitance_m2_per_F": 0.1}, "electronic_permittivity": 2.89, "inverse_interface_capacitance_m2_per_F": -3.8, "added_oxide_thickness_A": -1.3}, "bulk_crystal": {"method": "The dielectric response of the film's bulk crystal in r²SCAN+rVV10, along the film's normal, at 0 K and in a fixed cell", "program": "our DFT code", "known_error": "Against measurements, the electronic value was 5% too high on average (41 crystals). The static one was a median of 5% off (43), but up to 60% too high where a mode is soft, and over three times too high in rutile.", "pressure_at_this_lattice_GPa": -0.2, "static_permittivity": 5.17, "electronic_permittivity": 2.85}, "structure": {"about": "As relaxed above. The first 63 atoms are the film's.", "cell_in_the_plane_A": [[4.835, 0.0], [2.418, 6.968]], "symbols": "N Si N C N Si N N Si N C N Si N N Si N C N Si N N Si N C N Si N N Si N C N Si N N Si N C N Si N N Si N C N Si N N Si N C N Si N N Si N C N Si N Pt Pt Pt Pt Pt Pt Pt Pt Pt Pt Pt Pt Pt Pt Pt Pt Pt Pt Pt Pt Pt Pt Pt Pt Pt", "positions_A": "4.11 1.49 39.76; 2.61 1.14 39.29; 1.92 -0.36 39.40; 4.54 5.40 39.34; 4.67 4.22 39.29; 4.82 2.60 38.74; 1.67 2.29 38.46; 4.10 2.55 37.13; 2.43 2.93 37.01; 2.16 4.60 36.86; 7.04 5.76 36.50; 4.61 -0.06 36.16; 4.84 1.62 35.88; 1.68 2.03 35.73; 4.11 2.06 34.38; 2.42 1.77 34.20; 2.11 0.18 33.67; 2.15 -1.02 33.75; 4.54 4.74 33.83; 4.84 3.17 33.28; 1.69 2.86 33.08; 4.10 2.94 31.73; 2.43 3.34 31.60; 2.18 5.01 31.37; 4.63 -0.80 31.03; 4.60 0.35 30.69; 4.85 2.02 30.47; 1.68 2.42 30.33; 4.11 2.50 28.99; 2.43 2.20 28.79; 2.12 0.62 28.23; 2.16 -0.58 28.34; 4.54 5.19 28.45; 4.84 3.62 27.89; 1.69 3.31 27.69; 4.10 3.39 26.34; 2.43 3.79 26.21; 2.18 5.46 25.98; 4.63 -0.35 25.64; 4.60 0.81 25.30; 4.85 2.47 25.08; 1.68 2.87 24.95; 4.11 2.96 23.60; 2.42 2.65 23.40; 2.12 1.08 22.83; 2.15 -0.12 22.93; 4.53 5.65 23.03; 4.84 4.07 22.49; 1.69 3.78 22.31; 4.10 3.82 20.95; 2.43 4.24 20.82; 2.19 5.91 20.57; 4.61 0.09 20.21; 4.56 1.24 19.84; 4.83 2.92 19.67; 1.68 3.29 19.58; 4.09 3.47 18.20; 2.42 3.15 18.02; 2.10 1.53 17.40; 2.22 0.39 17.85; 4.70 6.21 18.20; 4.86 4.73 17.25; 1.66 4.28 17.05; 5.94 5.50 6.00; 1.91 1.32 8.28; 5.12 6.89 10.52; 5.92 5.48 12.74; 4.30 5.41 15.12; 3.52 6.89 6.00; 4.33 2.71 8.28; 5.13 1.31 10.51; 3.54 6.88 12.80; 6.74 6.87 15.00; 1.10 2.71 6.00; 4.33 5.50 8.28; 5.13 4.09 10.52; 1.11 2.69 12.77; 4.31 2.64 15.00; 3.52 1.32 6.00; 1.91 4.10 8.28; 2.70 2.71 10.52; 3.52 1.30 12.74; 1.90 1.28 15.12; 3.52 4.11 6.00; 6.74 6.89 8.28; 2.73 5.51 10.53; 3.50 4.10 12.76; 1.90 4.10 15.04"}, "run_times": ["structure search with the learned potential PET-MAD and D3 (88 atoms): 296 s on 16 vCPUs (Intel Xeon).", "r²SCAN+rVV10 relaxation of the stack in our DFT code (88 atoms): 612 s on 16 vCPUs (AMD EPYC).", "r²SCAN+rVV10 gating of the stack with frozen ions in our DFT code (88 atoms): 520 s on 16 vCPUs (AMD EPYC).", "r²SCAN+rVV10 gating of the stack with relaxed ions in our DFT code (88 atoms): 1,131 s on 32 vCPUs (AMD EPYC).", "r²SCAN+rVV10 dielectric response of the bulk crystal in our DFT code (14 atoms): 118 s on 16 vCPUs (AMD EPYC)."]}